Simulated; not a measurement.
{"formula": "BiTiTaO6", "space_group": "P-31c", "property": "electric field gradients and quadrupole couplings", "method": {"name": "r²SCAN", "program": "dft", "known_error": "In our tests on 74 crystals, 83 quadrupole couplings of various elements lay typically 10% from the measured ones, and within 25% four times in five, though small ones can be far off."}, "notes": ["The gradients are for atoms at rest. Vzz is the tensor's principal value of largest size. A coupling is the size of eQVzz/h, for the isotope's tabulated quadrupole moment Q (Stone, IAEA, INDC(NDS)-0833, 2021, and for Bi arXiv:2503.19488). The gradients are calculated with harder PAW data than usual, which can change the gradients at elements other than Bi by about a tenth.", "Spin–orbit coupling is left out, which can move the gradients at and beside Bi and Ta. In our tests it moved some heavy elements' by next to nothing, and Bi's in Bi₂Se₃ by over half.", "The remaining notes are on the crystal's structure and ground state.", "With spin–orbit coupling a gap in r²SCAN is usually too narrow, so it needn't be nearer the real one than the gap without."], "structure": {"cell": {"a": 5.217, "c": 9.897}, "sites": [["Bi", "2b", 0, 0, 0], ["Ti", "2c", "1/3", "2/3", 0.25], ["Ta", "2d", "2/3", "1/3", 0.25], ["O", "12i", 0.0032, 0.3707, 0.1413]], "relaxed_in": "r²SCAN", "starting_structure": "a calculated one from the Alexandria database"}, "values": {"sites": {"Bi": {"Vzz_1e21_V_per_m2": -6.86, "asymmetry": 0.0, "Vzz_axis": "along c", "isotope": "209Bi", "quadrupole_coupling_size_MHz": 70.0, "highest_NQR_line_MHz": 11.7}, "Ti": {"Vzz_1e21_V_per_m2": 0.51, "asymmetry": 0.0, "isotope": "49Ti", "quadrupole_coupling_size_MHz": 3.02, "highest_NQR_line_MHz": 0.647}, "Ta": {"Vzz_1e21_V_per_m2": 7.83, "asymmetry": 0.0, "isotope": "181Ta", "quadrupole_coupling_size_MHz": 600, "highest_NQR_line_MHz": 129}, "O": {"Vzz_1e21_V_per_m2": 3.44, "asymmetry": 0.33, "isotope": "17O", "quadrupole_coupling_size_MHz": 2.13, "highest_NQR_line_MHz": 0.625}}}, "ground_state": {"method": "r²SCAN", "program": "dft", "energy_above_hull_meV_per_atom": 21, "magnetic_order": "none"}, "notes_on_the_results": {"notes": ["By Löwdin's projections, Bi's p orbital along the axis of Vzz holds 0.49 electrons, and the two across it 0.46 each on average. These counts move charge from anions to cations, so they compare only between sites with like neighbours, and to about 0.03 electron. In our tests an imbalance of under 0.2 electron followed the gradient poorly.", "The remaining notes are on the crystal's structure and ground state.", "Without spin–orbit coupling, a wide gap in r²SCAN of an oxide of Bi is typically within about 10% of the measured edge of absorption."]}, "run_times": {"this_property": ["r²SCAN single point with electric field gradients (18 atoms, 196 k-points, 800 eV cutoff): 33 s on 4 vCPUs (AMD EPYC).", "r²SCAN single point (18 atoms, 196 k-points): 18 s on 4 vCPUs (AMD EPYC).", "Together these used 3.4 vCPU-minutes."]}}